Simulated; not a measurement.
{"property": "capture of carriers at a defect's level", "host": "monoclinic HfO₂", "formula": "HfO2", "space_group": "P2_1/c", "defect": "Si on a site of Hf next to Sn on a site of Hf", "symbol": "Si_Hf–Sn_Hf", "level": "(-2/-3)", "series": ["Capture at the levels of Si_Hf–Sn_Hf in monoclinic HfO₂", "Capture at the (-2/-3) level of Si_Hf in monoclinic HfO₂, alone and with a neighbouring defect", "Capture at the (-2/-3) level of Sn_Hf in monoclinic HfO₂, alone and with a neighbouring defect"], "method": "Every value is calculated by DFT, and not measured, in our plane-wave PAW DFT code. Each is under its method's name: the screened hybrid HSE06; DD-r²SCAN, which is r²SCAN with a share of 1/ε∞ = 0.22 of unscreened exact exchange; the middle-range hybrid HISS; or plain r²SCAN, whose gap is too narrow. The cell has 144 sites, on r²SCAN's lattice, with one mean-value k-point and smooth cutoffs centred on 510 eV (HSE06 and HISS) and 540 eV (DD-r²SCAN and r²SCAN). Each charge's start came from a search of many sites, shapes and spins in r²SCAN and HSE06, on an earlier build. HSE06 relaxed those starts. To find two states that a downhill path joins, one charge's structure is then given the other charge and relaxed. Each method relaxed both states at those spins, and followed each along the line through the minima, with closed shells kept unpolarised. Lower electronic states were searched for at both minima's structures, and not at the other points. The points take a looser SCF tolerance than the default, which moved a test's energy by under 0.2 meV. Where the carrier leaves its orbital on the defect, the difference of the two curves is extended as a straight line. Levels have Kumagai and Oba's correction (Phys. Rev. B 89, 195205), and count from that method's own band edges. The ions beyond the cell are added, as a second vibration that a point charge displaces, to the relaxation energies, Huang–Rhys factors, light, barriers and cross-sections. Cross-sections follow Alkauskas, Yan and Van de Walle (Phys. Rev. B 90, 075202), on each method's anharmonic curves. All take HSE06's electron–phonon coupling with the bands within 26 meV of the edge, uncorrected for the cell's charge, and a point charge's Sommerfeld factor at HSE06's harmonic mean mass. That analysis is by our own code. There is no spin–orbit coupling, dispersion term, vibrational entropy or narrowing of the gap by vibrations.", "lab_check": {"result": "This kind missed most of the marks that were set before it was compared with measurements. Only its levels passed. The figures are HSE06's, mostly for Si, Ge and GaN, and no gate oxide or silicon nitride was checked.", "levels": "Passed in HSE06 and DD-r²SCAN, and missed in the other two. 55 of 57 were found, and missed by 0.13 eV on average (10% of the gap), and by up to 0.67. DD-r²SCAN's missed by 0.13, HISS's by 0.18 and r²SCAN's by 0.28. Differences within a host missed by 0.14 eV, which is 90% of their mean size, though those over 0.2 eV had the right sign in 93% of pairs. The only three in oxides (Ga₂O₃ and ZnO) were all about 0.4 eV too shallow (34 to 71% of their depth). HSE06's gaps of GaN and AlN are 8% too narrow, and the other hybrids' 5 to 16% too wide. Oxides' gaps may be further off.", "relaxation_energies": "Missed. 20 were too large by 0.17 eV on average (53% of the measured mean), as an offset and not a factor, and the other hybrids' were larger still. In GaN about 0.07 eV of that comes from how the measured ones are defined. Changes within a host were good to 28%, and those over 0.1 eV had the right sign in 96% of pairs. Ten phonon energies were 37% too low, largely as they leave out the ions beyond the cell.", "light": "Missed. All 16 energies were too low, by 0.45 eV on average (17%; DD-r²SCAN's missed by 12% and HISS's by 11%) and by up to 1.3 in ZnO, though changes over 0.2 eV within a host all had the right sign. Ten widths in GaN were within 11% on average, but their order was unreliable.", "cross_sections": "Missed badly. 30 of 44 got a value. The 16 that release under three times their relaxation energy were off by a median factor of 10, and by up to 10⁵. The other 14 were off by a median factor of about 6,000, and by up to 10¹⁰ or more, nearly all too low, as were all 7 at attractive centres.", "barriers": "Missed. The cross-sections' own had a value for only 11, which missed by 0.02 eV on average, or as much as their size. Of the 16 classical barriers on the curves, 8 were under 0.1 eV, and the rest were 0.12 to 2.3 eV. So a high barrier or a small cross-section here doesn't show that the real capture is slow."}, "known_error": "A random sample, of 69 levels of 25 defects, was repeated in HSE06 in a cell about twice as large, at one k-point. In gaps over 2 eV the levels moved by 0.3% of the gap on average, the relaxation energies by 1.5% of their mean and the barriers by 5% of theirs. In narrower gaps those were 1.3%, 7% and 27%, the last mostly in a few cases. Cross-sections typically moved under twofold, but at worst by over 10⁵ (in Ge). By the later, fuller set of those repeats, about one in nine distances between the minima, and one in seven Huang–Rhys factors, moved by 10% or more. Searching 26 crossings in all coordinates changed their barriers by about 20% of their mean, and lowered 5 by over 0.1 eV. In a small cell, VASP's HSE06 repeated 172 sums of the two relaxation energies to 0.3% of their mean in the wider gaps, and to 0.5% in the narrower. In one more it ended in another electronic state, and was 55% higher. A barrier that rests on an extended curve is rough. Searching 61 defects again, with three times the random moves, found a lower state at 7 of their 183 stable charges (4%).", "definitions": "Q is the mass-weighted distance along the straight line from the higher charge's minimum (x = 0) to the lower's (x = 1). A charge's relaxation energy is its energy at the other's structure above its own minimum. Its phonon energy is from the cell's curvature along Q about that minimum, and its Huang–Rhys factor counts the phonons in its relaxation. A barrier on the curves is the least classical energy at which the two states meet, with the carrier at its band's edge. Tunnelling or a crossing off the line can make a real activation energy far lower, and a repulsive centre's field adds to it. Marcus's is (released − λ)²/4λ, for the mean relaxation energy λ, where the two are within twofold. A capture is inverted if it releases more than the final charge's relaxation energy. Light's energies are vertical ones, between the level and that band's edge. They're given where they lie in the gap and both charges keep the carrier on the defect, and don't show that it glows. A width is at half height, for a Gaussian. It takes one vibration along the line for all those in the cell, and so is narrower than they would give wherever soft and stiff ones both take part. A cross-section is for direct capture by many phonons alone, into one final structure, and is the coefficient over √(3kT/m), with the density-of-states mass. It leaves out capture through excited or hydrogen-like states, other vibrations, Auger capture and light, so a real one can be far larger. The carrier is taken to be in its band, though many oxides trap holes by themselves. A host's atom between the sites, with an empty site beside it, has sometimes just swung aside by about 1 Å, with its bonds whole. A small v is a vacancy.", "notes_with_values_in_HSE06_unless_they_name_another_method": ["In this host HSE06 traps a hole with no defect, about 0.11 eV from its band's edge. So a defect binds one only by as much as its level is deeper than that.", "Some of these results are doubtful; see the notes after them."], "band_gap_eV": {"HSE06": 5.72, "DD-r²SCAN": 6.58, "HISS": 6.58, "r²SCAN": 4.59}, "level_above_valence_band_eV": {"HSE06": 5.54, "DD-r²SCAN": 5.97, "HISS": 6.23, "r²SCAN": 4.64}, "distance_between_the_minima_u½Å": {"HSE06": 5.22, "DD-r²SCAN": 5.39, "HISS": 5.35, "r²SCAN": 5.18}, "longest_move_of_an_atom_Å": {"HSE06": 0.64, "DD-r²SCAN": 0.67, "HISS": 0.66, "r²SCAN": 0.64}, "part_of_each_relaxation_energy_from_ions_beyond_the_cell_eV": 0.28, "states": [{"charge": -2, "net_spin_μB": 0, "structure_in_HSE06": "One Si lies 0.84 Å from a 7-fold site of Hf, with 4 O at 1.60 to 1.69 Å. One Sn lies on a 7-fold site of Hf, with 7 O at 2.07 to 2.67 Å. Those two atoms are 3.97 Å apart.", "relaxation_energy_eV": {"HSE06": 2.49, "DD-r²SCAN": 2.67, "HISS": 2.8, "r²SCAN": 2.2}, "phonon_energy_meV": {"HSE06": 51, "DD-r²SCAN": 53, "HISS": 54, "r²SCAN": 50}, "Huang_Rhys_factor": {"HSE06": 47.0, "DD-r²SCAN": 48.0, "HISS": 50.0, "r²SCAN": 42.0}}, {"charge": -3, "net_spin_μB": 1, "structure_in_HSE06": "One Si lies 0.64 Å from a 7-fold site of Hf, with 3 O at 1.63 to 1.69 Å. One Sn lies on a 7-fold site of Hf, with 7 O at 2.11 to 2.66 Å. Those two atoms are 3.73 Å apart.", "relaxation_is_a_rough_one_from_an_extended_curve_in": "HSE06, DD-r²SCAN, HISS and r²SCAN", "relaxation_energy_eV": {"HSE06": 1.8, "DD-r²SCAN": 2.13, "HISS": 2.27, "r²SCAN": 1.53}, "phonon_energy_meV": {"HSE06": 27, "DD-r²SCAN": 28, "HISS": 28, "r²SCAN": 26}, "Huang_Rhys_factor": {"HSE06": 60.0, "DD-r²SCAN": 70.0, "HISS": 74.0, "r²SCAN": 51.0}}], "electron_capture": {"reaction": "Si_Hf–Sn_Hf(-2) + e⁻ → Si_Hf–Sn_Hf(-3)", "centre": "repulsive", "energy_released_eV": {"HSE06": 0.18, "DD-r²SCAN": 0.61, "HISS": 0.34, "r²SCAN": -0.05}, "barrier_rests_on_an_extended_curve_in": "DD-r²SCAN", "Marcus's_barrier_eV": {"HSE06": 0.45, "DD-r²SCAN": 0.33, "HISS": 0.47, "r²SCAN": 0.49}, "absorbed_light_that_frees_the_carrier_eV": {"HSE06": 2.67, "DD-r²SCAN": 3.28, "HISS": 3.15, "r²SCAN": 2.15}, "no_cross_section": "No usable electron–phonon coupling was obtained."}, "hole_capture": {"reaction": "Si_Hf–Sn_Hf(-3) + h⁺ → Si_Hf–Sn_Hf(-2)", "centre": "attractive", "energy_released_eV": {"HSE06": 5.54, "DD-r²SCAN": 5.97, "HISS": 6.23, "r²SCAN": 4.64}, "barrier_on_the_curves_eV": {"HSE06": "not found, as the level stops moving", "DD-r²SCAN": "not found, as the level stops moving", "HISS": "not found, as the level stops moving", "r²SCAN": "not found, as the level stops moving"}, "Marcus's_barrier_eV": {"HSE06": 1.34, "DD-r²SCAN": 1.33, "HISS": 1.35, "r²SCAN": 1.02}, "emitted_light_eV": {"HSE06": 3.05, "DD-r²SCAN": 3.3, "HISS": 3.43, "r²SCAN": 2.43}, "its_width_at_0_K_eV": {"HSE06": 0.45, "DD-r²SCAN": 0.45, "HISS": 0.47, "r²SCAN": 0.42}, "no_cross_section": "No usable electron–phonon coupling was obtained."}, "agreement_between_methods": {"the_level_lies": {"in the gap's upper half": "HSE06, DD-r²SCAN and HISS", "outside the gap": "r²SCAN"}, "the_electron's_capture_is": {"not inverted": "HSE06, DD-r²SCAN, HISS and r²SCAN"}, "the_hole's_capture_is": {"inverted": "HSE06, DD-r²SCAN, HISS and r²SCAN"}, "range_of_λ_among_the_hybrids_as_percent_of_its_mean": 17}, "atoms_in_HSE06": {"orbital_that_takes_the_carrier": "By Löwdin's projections at x = 0.5 and one k-point, which can make like atoms differ, it has 52% on Si1 (mostly p), 7% on O4 (mostly p) and 6% on O1 (mostly p), and 3% on the half of the atoms that is furthest from the defect.", "bonds_and_near_distances_that_change_most_Å_from_-2_to_-3": ["O4–Si1 1.687 → 2.560", "Hf3–O4 2.483 → 2.155", "Hf1–O4 2.386 → 2.144", "Hf2–O4 2.289 → 2.077", "O1–Sn1 2.433 → 2.228", "O11–Hf4 2.297 → 2.190"], "columns": "atom | place at x = 0, in Å from the defect's middle | move to x = 1, in Å | moments at x = 0 and 1, in μB | Bader charges likewise", "nearest_atoms": ["Si1 | -1.12 1.57 0.46 | 0.10 -0.28 -0.23 | 0.00 0.56 | 3.28 2.50", "Sn1 | 1.12 -1.57 -0.46 | 0.07 -0.06 -0.01 | 0.00 0.00 | 1.54 1.55", "O1 | -0.27 0.22 0.43 | 0.46 -0.01 -0.13 | 0.00 0.06 | -1.56 -1.55", "O2 | -0.49 2.58 -0.65 | 0.06 -0.01 -0.01 | 0.00 0.06 | -1.56 -1.55", "O3 | -0.56 2.04 1.95 | -0.22 -0.25 -0.11 | 0.00 0.04 | -1.53 -1.54", "O4 | -2.71 2.01 0.82 | -0.52 0.25 0.28 | 0.00 0.05 | -1.57 -1.39", "O5 | -0.53 -2.75 -0.85 | -0.08 0.09 0.06 | 0.00 0.00 | -1.36 -1.36", "O6 | 0.55 -0.90 -2.48 | 0.01 -0.01 0.00 | 0.00 0.00 | -1.36 -1.36", "O7 | 2.12 -3.19 1.12 | 0.03 -0.05 0.05 | 0.00 0.00 | -1.39 -1.39", "O8 | 2.52 -3.20 -1.69 | 0.06 -0.06 -0.03 | 0.00 0.00 | -1.39 -1.39", "O9 | 3.10 -0.33 -1.59 | 0.00 0.01 0.00 | 0.00 0.00 | -1.40 -1.40", "O10 | 2.60 -0.36 1.40 | 0.01 -0.02 0.00 | 0.00 0.00 | -1.39 -1.39", "Hf1 | -2.00 3.29 2.70 | -0.07 -0.08 -0.08 | 0.00 0.01 | 2.75 2.76", "Hf2 | -3.73 3.57 -0.51 | -0.01 -0.02 0.07 | 0.00 0.01 | 2.77 2.77", "O11 | -2.67 4.61 1.20 | 0.06 0.10 0.00 | 0.00 0.00 | -1.42 -1.41", "Hf3 | -4.19 0.52 2.15 | 0.03 0.08 -0.03 | 0.00 0.01 | 2.75 2.77", "Hf4 | -1.56 6.22 -0.01 | -0.01 -0.01 0.01 | 0.00 0.00 | 2.76 2.76"]}, "curves_in_HSE06": {"columns": "x | Q in u½Å | the cell's energy in eV above its own minimum, of Si_Hf–Sn_Hf(-2) | of Si_Hf–Sn_Hf(-3). Brackets mark a point that the curve leaves out, as one charge's electrons are changing their state there or before it, and a dash one that wasn't obtained.", "points": ["-0.42 | -2.20 | 2.654 | (3.301)", "-0.33 | -1.74 | 1.446 | (2.096)", "-0.24 | -1.24 | 0.633 | (1.287)", "-0.16 | -0.83 | 0.256 | (0.912)", "0.00 | 0.00 | 0.000 | (0.657)", "0.17 | 0.87 | 0.172 | (0.807)", "0.33 | 1.74 | 0.549 | 0.776", "0.50 | 2.61 | 0.994 | 0.504", "0.67 | 3.48 | 1.437 | 0.241", "0.83 | 4.35 | 1.844 | 0.063", "1.00 | 5.22 | 2.205 | 0.000", "1.25 | 6.53 | 2.731 | 0.155", "1.49 | 7.79 | 3.353 | 0.609", "1.74 | 9.07 | 4.224 | 1.404", "2.00 | 10.42 | 5.454 | 2.604"]}, "host_crystal": {"primitive_cell_Å": ["5.1136 0.0000 -0.0068", "0.0000 5.1816 0.0000", "-0.8647 0.0000 5.2237"], "supercell_matrix": [[-1, 2, -1], [1, 2, 1], [2, -1, -1]], "nearest_image_Å": 12.4, "means_over_directions_in_r²SCAN": {"optical_permittivity": 4.55, "static_permittivity": 17.6, "mean_longitudinal_optical_phonon_meV": 83}, "masses_of_one_band_and_valley_in_HSE06": {"electron": {"density_of_states": 1.6, "harmonic_mean": 1.3}, "hole": {"density_of_states": 3.1, "harmonic_mean": 2.7}}}, "notes_on_the_results": {"notes_with_values_in_HSE06_unless_they_name_another_method": ["At the other charge's structure Si_Hf–Sn_Hf(-2) has a lower electronic state than the one whose values are given: by 0.13 eV in HSE06 (net spin 0 μB), 0.30 eV in DD-r²SCAN (net spin 0 μB), 0.25 eV in HISS (net spin 0 μB) and 0.18 eV in r²SCAN (net spin 0 μB).", "Si_Hf–Sn_Hf(-3) is never the lowest charge (a negative U), by at least 0.08 eV: -2 and -4 are equal at 5.47 eV from the valence band's edge.", "When the lowest Si_Hf–Sn_Hf(-2) was given an electron, it relaxed to a state 0.54 eV above the lowest Si_Hf–Sn_Hf(-3).", "In HSE06, DD-r²SCAN, HISS and r²SCAN the level stops moving along the line before it reaches the valence band. An excited state, which an extended curve may follow, or other motions could still take it there, so this doesn't show that holes are captured slowly.", "In HSE06, DD-r²SCAN, HISS and r²SCAN an atom moves by over 0.6 Å, so one straight vibration describes the change only roughly.", "In r²SCAN the level lies outside the gap, so one of the two charges would give up its carrier to a band."]}, "run_times": ["HSE06 relaxation and search for lower electronic states in our DFT code, 4 runs (144 atoms): 30 to 62 s each on one H100.", "HSE06 in our DFT code: both charges' relaxations, the points of both curves, and the searches for lower electronic states (144 atoms): 273 s on one H100.", "HSE06 relaxation of the perfect supercell, and band edges in the primitive cell, in our DFT code (144 atoms): 19 s on one H200.", "HSE06 electron–phonon couplings with the band edges in our DFT code (144 atoms): 116 s on one H100.", "DD-r²SCAN in our DFT code: both charges' relaxations, the points of both curves, and the searches for lower electronic states (144 atoms): 369 s on one H100.", "DD-r²SCAN relaxation of the perfect supercell, and band edges in the primitive cell, in our DFT code (144 atoms): 17 s on one H200.", "HISS in our DFT code: both charges' relaxations, the points of both curves, and the searches for lower electronic states (144 atoms): 382 s on one H100.", "HISS relaxation of the perfect supercell, and band edges in the primitive cell, in our DFT code (144 atoms): 49 s on one H200.", "r²SCAN in our DFT code: both charges' relaxations, the points of both curves, and the searches for lower electronic states (144 atoms): 1,680 s on 32 vCPUs (Intel Xeon 6975P-C).", "r²SCAN relaxation of the perfect supercell, and band edges in the primitive cell, in our DFT code (144 atoms): 20 s on 32 vCPUs (AMD EPYC)."]}